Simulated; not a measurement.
{"material": "amorphous Ge₁₂Sb₁₁Te₇₂Se₅", "nominal_atomic_percent": {"Ge": 12.0, "Sb": 11.0, "Se": 5.0, "Te": 72.0}, "how_its_cells_were_made": "A learned potential (a NEP) cooled 6 melts of about 100 atoms (starting temperature 1200 K) at 0.7 K/ps, under 0.3 GPa, and another, PET-MAD, annealed them. VASP, in r²SCAN+rVV10 without spin, then relaxed each glass's atoms and volume at 0 K. The melts were cooled under a load, which was chosen to bring six trial glasses near their measured densities. So fast a quench leaves more disorder than a real glass has, and the composition may really crystallise or unmix.", "cell": "Number 2 of 6. One cell's values scatter about the glass's.", "atoms_in_the_cell": {"Ge": 12, "Sb": 12, "Se": 5, "Te": 73}, "structure": {"method": "A learned potential's quench, last relaxed in r²SCAN+rVV10 by our DFT code.", "cubic_cell_side_angstrom": 15.254, "positions_angstrom": {"Ge": [[3.69, 10.59, 6.19], [12.53, 1.1, 15.2], [4.03, 3.74, 6.56], [2.08, 3.03, 4.72], [7.76, 1.68, 6.01], [9.79, 8.82, 0.2], [11.74, 5.43, 10.95], [14.49, 2.63, 6.72], [3.52, 13.61, 8.74], [6.6, 12.45, 4.89], [5.19, 1.4, 10.09], [9.52, 3.67, 12.17]], "Sb": [[12.64, 10.15, 6.38], [10.8, 3.7, 7.55], [10.24, 5.97, 3.52], [4.46, 14.66, 15.22], [1.97, 1.45, 1.23], [2.55, 7.21, 5.15], [5.0, 5.41, 10.1], [10.73, 10.88, 11.57], [11.41, 15.01, 6.65], [12.26, 9.96, 2.64], [4.36, 12.05, 12.15], [1.47, 2.75, 10.84]], "Se": [[11.91, 3.32, 12.11], [2.35, 12.54, 10.52], [9.39, 5.21, 10.32], [0.8, 1.12, 5.85], [6.1, 10.61, 6.33]], "Te": [[5.8, 7.64, 7.97], [5.85, 2.44, 0.03], [0.45, 11.29, 4.0], [3.83, 1.11, 3.6], [14.38, 8.6, 4.56], [8.0, 1.57, 11.9], [12.25, 2.59, 5.32], [6.95, 13.69, 0.95], [14.98, 1.89, 14.37], [0.19, 4.8, 12.58], [13.3, 5.53, 8.84], [6.0, 14.71, 6.31], [1.91, 7.6, 14.71], [5.42, 12.02, 2.61], [13.82, 2.45, 9.2], [10.26, 12.51, 7.63], [2.89, 0.91, 8.72], [11.04, 14.88, 13.63], [8.65, 0.91, 14.52], [9.56, 8.45, 12.8], [4.46, 8.53, 0.34], [3.18, 9.67, 3.78], [15.21, 10.89, 8.17], [10.81, 13.71, 10.17], [12.73, 14.81, 2.1], [14.54, 13.38, 0.6], [10.39, 9.2, 4.65], [2.98, 12.21, 14.61], [0.96, 6.87, 10.94], [2.49, 12.91, 6.38], [0.0, 2.85, 2.78], [14.57, 13.7, 8.32], [13.79, 9.65, 10.26], [8.43, 12.35, 12.33], [2.74, 8.78, 7.79], [5.26, 14.72, 12.5], [0.69, 5.21, 1.42], [13.57, 14.09, 10.8], [15.06, 9.33, 14.84], [13.1, 12.47, 4.42], [5.11, 5.93, 5.36], [10.26, 11.34, 0.72], [1.46, 14.07, 2.19], [6.72, 6.12, 13.1], [9.23, 12.33, 4.51], [2.65, 4.98, 8.48], [10.13, 3.26, 2.46], [6.2, 13.56, 8.8], [7.6, 8.76, 1.67], [3.14, 5.4, 2.77], [11.72, 3.62, 0.2], [4.13, 3.2, 11.93], [8.53, 10.01, 9.3], [9.71, 15.12, 4.37], [6.2, 3.04, 8.01], [7.06, 10.16, 13.37], [9.35, 1.18, 8.16], [6.16, 2.48, 2.75], [11.72, 7.34, 1.15], [15.18, 11.05, 12.63], [8.94, 4.93, 14.37], [8.73, 7.64, 7.76], [12.47, 11.36, 14.01], [12.29, 7.41, 12.57], [0.16, 5.08, 6.15], [4.94, 5.79, 0.05], [6.13, 9.13, 10.54], [8.78, 4.81, 5.87], [7.66, 6.1, 2.24], [13.08, 5.91, 4.75], [11.93, 8.11, 8.43], [1.07, 0.36, 12.47], [3.63, 7.37, 11.66]]}}, "density": {"method": "The volume that VASP's r²SCAN+rVV10 gave after the learned potential's quench.", "known_error": "It was about 4% under the measured density in 32 chalcogenide glasses and films.", "g_per_cm3": 5.63}, "thermal_conductivity": {"method": "Calculated by the harmonic theory of Allen and Feldman, in r²SCAN+rVV10 without spin, by our plane-wave PAW DFT code. That relaxed the cell's atoms again at its volume, to 0.003 eV/Å, and found its force constants by perturbation theory, at 300 eV and Γ. They were interpolated to 4×4×4 wavevectors. The long-ranged forces of the Born charges are left out in this cell, where the filled and empty levels at that k-point, which may be a defect's, lie within 0.5 eV, and the levels there are smeared by 0.05 eV. A mode's diffusivity sums its couplings to the others by the heat flux, and we gave that sum's delta function a Gaussian's standard deviation of 0.27 meV, which is four spacings of the lower half of the modes. The modes have Bose–Einstein statistics, and the structure is frozen at every temperature. Anharmonicity, the long free paths of sound waves, any electrons' heat and a film's interfaces are left out.", "known_error": "It usually reads low, and it failed its check on changes. For about 35 chalcogenide glasses and films at room temperature, it gave a median of about 0.75 of the measured value, and 0.6 to 1.15 for eight in ten. Most bulk selenides read about 0.7, as did Ge₂Sb₂Te₅, the best-measured film, while one laboratory's films and two Te-rich glasses mostly read high. It followed the changes among bulk Ge–Ga–Se glasses, but among like tellurides it did worse than assuming none. Other temperatures are unchecked, and many such glasses soften or crystallise below 600 K.", "at_300_k_w_per_m_k": 0.147, "along_x_y_and_z_at_300_k_w_per_m_k": [0.143, 0.15, 0.148], "by_temperature_w_per_m_k": {"100 K": 0.139, "150 K": 0.144, "200 K": 0.146, "250 K": 0.147, "300 K": 0.147, "400 K": 0.148, "500 K": 0.148, "600 K": 0.148}}, "run_times": ["r²SCAN+rVV10 relaxation, perturbation theory and Allen–Feldman sums in our DFT code (102 atoms): 3,504 s on 16 vCPUs (AMD EPYC)."]}